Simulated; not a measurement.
{"formula": "AgPtTe4", "space_group": "P2/m", "property": "plasma frequency and Fermi velocity", "method": {"name": "r²SCAN+rVV10", "program": "The DFT code and BoltzTraP2 26.3.1", "known_error": "In our tests on 28 metals, its plasma frequencies missed the measured ones by 13% in the median and were mostly too high, most of all in the magnets Fe and FeSn, at 1.7 and 2.6 times the measured."}, "notes": ["BoltzTraP2 interpolated the bands from 2703 irreducible k-points. The sums over the Fermi surface are at 300 K, without spin–orbit coupling. The plasma frequency is Drude's, unscreened. All electrons are taken to have one mean free path λ, which isn't calculated. Correlations that make electrons heavier are left out."], "values": {"plasma_frequency_eV": 4.05, "rms_fermi_velocity_1e5_m_per_s": 6.23, "resistivity_times_mean_free_path_1e-16_ohm_m2": 20.1, "lowest_plasma_frequency_eV": 3.33, "highest_plasma_frequency_eV": 4.49, "resistivity_times_mean_free_path_along_best_axis_1e-16_ohm_m2": 16.1, "resistivity_times_mean_free_path_along_worst_axis_1e-16_ohm_m2": 29.0}, "structure": {"cell": {"a": 5.151, "b": 4.091, "c": 7.375, "beta": 88.16}, "sites": [["Ag", "1a", 0, 0, 0], ["Pt", "1f", 0, 0.5, 0.5], ["Te", "2m", 0.2813, 0, 0.6347], ["Te", "2n", 0.2642, 0.5, 0.1792]], "relaxed_in": "r²SCAN+rVV10", "starting_structure": "a calculated one, made by putting other elements into a structure from the Materials Project or the Crystallography Open Database and relaxing it with the learned potential PET-OMat"}, "ground_state": {"method": "r²SCAN+rVV10", "program": "dft", "energy_above_hull_meV_per_atom": 30, "magnetic_order": "none"}, "notes_on_the_results": {"notes": ["The plasma frequency is 4.49 eV at 15° from [101], 4.25 along b and 3.33 at 5° from [10−1], with a root mean square of 4.05. On their own k-mesh, these sums have 0.42 states per eV and atom at the Fermi level.", "The resistivity times λ is 16.1 × 10⁻¹⁶ Ω m² at 17° from [101], 18.9 along b and 29.0 at 3° from [10−1], with a harmonic mean of 20.1."]}, "run_times": {"this_property": ["r²SCAN+rVV10 single point with band energies, 8 runs (6 atoms, 280 k-points): from 7 s (bands at 140 k-points) to 23 s (bands at 1,352 k-points) on 16 vCPUs (AMD EPYC), summing to 1.8 min.", "BoltzTraP2, band interpolation and Boltzmann transport, 4 runs (6 atoms, 4 bands): from 7 s (140 irreducible k-points) to 50 s (2,703 irreducible k-points) on 4 vCPUs (AMD EPYC), summing to 75 s.", "Together these used 33 vCPU-minutes."]}}